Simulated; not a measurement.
{"formula": "AgCuF3", "space_group": "P-1", "property": "dielectric response", "method": {"name": "r²SCAN finite displacements for the vibrations and the Born charges, by forces and Berry phases, and HSE06 perturbation theory for the electronic permittivity, at 0 K, in its magnetic order", "program": "dft", "known_error": "In our tests of this method on magnetic insulators in which HSE06 gave a value, most of them with a U, the electronic permittivity was typically 5% from the measured one (12 crystals, whose mean errors reached 10%), and the static one typically 7% (15, many measured at room temperature, whose mean errors reached 21%)."}, "notes": ["Perturbation theory here doesn't take r²SCAN with spin, so the electronic permittivity is HSE06's, on the same structure.", "The indices and the reflectance, at normal incidence, hold well below the gap and above the vibrations, and the polarisability is by Clausius and Mossotti's relation. A single permittivity is a mean over directions, and the single index and the reflectance follow from the mean electronic permittivity. The principal indices are listed lowest first, and the birefringence is their spread.", "Tensors have x along a and y in the plane of a and b, and a Born tensor is that of the atom at its site's listed position, with a row for each direction of the field. An element's sites are numbered in the structure's order.", "The listed frequencies are harmonic, at Γ and transverse, with each degenerate set given once. Stability away from Γ wasn't calculated.", "The remaining notes are on the crystal's structure and ground state.", "r²SCAN can choose the wrong magnetic order, or give one to a crystal that really has none."], "caution": "Some of these results are doubtful; see the notes after them.", "values": {"static_permittivity": 7.8, "electronic_permittivity": 2.79, "ionic_permittivity": 5.01, "refractive_index": 1.67, "principal_refractive_indices": [1.652, 1.675, 1.688], "birefringence": 0.036, "reflectance_below_the_gap": 0.063, "electronic_polarisability_Å3_per_formula_unit": 5.55, "static_permittivity_tensor": [[8.1, 0.07, 0.07], [0.07, 7.14, 0.35], [0.07, 0.35, 8.17]], "electronic_permittivity_tensor": [[2.79, -0.03, -0.02], [-0.03, 2.81, -0.05], [-0.02, -0.05, 2.78]], "born_charges_e": [{"site": "Ag1", "mean": 1.41, "tensor": [[1.39, -0.04, -0.03], [-0.05, 1.43, -0.05], [-0.05, -0.06, 1.42]]}, {"site": "Ag2", "mean": 1.41, "tensor": [[1.41, 0.07, -0.03], [0.1, 1.45, -0.07], [0.02, -0.06, 1.38]]}, {"site": "Cu1", "mean": 2.14, "tensor": [[2.28, 0.18, -0.14], [-0.03, 2.42, -0.26], [-0.02, -0.31, 1.73]]}, {"site": "Cu2", "mean": 2.13, "tensor": [[2.08, -0.38, -0.05], [-0.31, 1.86, -0.08], [0.09, -0.23, 2.44]]}, {"site": "Cu3", "mean": 2.13, "tensor": [[1.81, -0.22, -0.27], [-0.27, 2.14, -0.11], [-0.11, -0.27, 2.45]]}, {"site": "Cu4", "mean": 2.14, "tensor": [[2.46, 0, 0], [0.2, 2.24, -0.25], [-0.02, -0.3, 1.72]]}, {"site": "F1", "mean": -1.19, "tensor": [[-0.98, -0.11, -0.05], [-0.07, -1.04, 0.1], [-0.12, 0.28, -1.57]]}, {"site": "F2", "mean": -1.2, "tensor": [[-1.17, -0.36, 0.13], [-0.22, -1.39, 0.12], [0.05, 0.03, -1.05]]}, {"site": "F3", "mean": -1.21, "tensor": [[-1.46, -0.22, 0.15], [-0.35, -1.11, 0.17], [0.09, 0.08, -1.05]]}, {"site": "F4", "mean": -1.15, "tensor": [[-1.27, 0.41, 0.04], [0.39, -1.31, -0.02], [0.04, -0.01, -0.87]]}, {"site": "F5", "mean": -1.15, "tensor": [[-1.27, 0.4, -0.02], [0.41, -1.31, -0.01], [-0.06, 0, -0.88]]}, {"site": "F6", "mean": -1.19, "tensor": [[-0.96, 0.06, 0.04], [0, -1.05, 0.11], [0.07, 0.3, -1.56]]}], "infrared_active_frequencies_cm-1": [54, 59, 70, 77, 89, 95, 100, 112, 120, 138, 150, 157, 166, 174, 181, 184, 201, 204, 214, 224, 231, 237, 258, 261, 271, 302, 328, 470, 474, 478, 480, 482, 489], "permittivity_that_each_adds": [0.04, 0.05, 0.28, 0.26, 0.26, 0.33, 0.47, 0.28, 0.06, 0.01, 0.05, 0.01, 0.16, 0.08, 0.32, 0.25, 0.13, 0.0, 0.29, 0.41, 0.09, 0.07, 0.38, 0.02, 0.04, 0.07, 0.03, 0.08, 0.13, 0.07, 0.17, 0.11, 0.0], "other_optical_frequencies_cm-1": [45, 58, 64, 71, 75, 76, 81, 89, 98, 126, 146, 178, 184, 211, 224, 256, 270, 278, 288, 304, 363, 407, 461, 481], "highest_polar_longitudinal_frequency_cm-1": 551}, "structure": {"cell": {"a": 5.555, "b": 5.553, "c": 8.08, "alpha": 89.14, "beta": 89.39, "gamma": 85.64}, "sites": [["Ag", "2i", 0.0338, 0.503, 0.2502], ["Ag", "2i", 0.4649, 0.0121, 0.7503], ["Cu", "1a", 0, 0, 0], ["Cu", "1b", 0, 0, 0.5], ["Cu", "1e", 0.5, 0.5, 0], ["Cu", "1h", 0.5, 0.5, 0.5], ["F", "2i", 0.0268, 0.9228, 0.7276], ["F", "2i", 0.1866, 0.2673, 0.9648], ["F", "2i", 0.2336, 0.3127, 0.5354], ["F", "2i", 0.2858, 0.7868, 0.4514], ["F", "2i", 0.2922, 0.7917, 0.0443], ["F", "2i", 0.4946, 0.4202, 0.2278]], "relaxed_in": "r²SCAN", "starting_structure": "a calculated one from the Materials Project"}, "ground_state": {"method": "r²SCAN", "program": "dft", "energy_above_hull_meV_per_atom": 0, "magnetic_order": "antiferromagnetic"}, "notes_on_the_results": {"notes": ["Of the 5.01 that the ions add to the mean permittivity, 0.47 comes from the vibration at 100 cm⁻¹ (kinetic energy 52% Ag, 30% Cu and 17% F) and 0.41 from that at 224 cm⁻¹ (75% F and 24% Cu). The lowest vibration that adds 0.1 or more is at 70 cm⁻¹ (84% Ag), and adds 0.28. The polar vibrations' mean frequency, weighted by what each adds and taken over inverse squares, is 128 cm⁻¹. That leaves out those under 70 cm⁻¹, which together add only 0.09.", "The lowest optical vibration's kinetic energy is 58% F and 42% Ag, and the highest one's 67% F and 33% Cu.", "Where the gap without exact exchange is narrow or closed, as it is here, HSE06's electronic permittivity can be far off.", "The structure's symmetry forbids piezoelectricity.", "For comparison, the crystal was relaxed again and calculated wholly in PBEsol, with a U of 7 eV on Cu. Its volume there is the same. That gives a mean electronic permittivity of 3.48 and a static one of 9.27, with the lowest vibration at 49 cm⁻¹. That relaxation, and any run in PBEsol with phonons or Berry phases, count in this record's times, but not in its values.", "The remaining notes are on the crystal's structure and ground state.", "Without a U, the gap in r²SCAN of a compound with moments on an open d shell can be several times too narrow."]}, "run_times": {"this_property": ["r²SCAN finite-difference Γ-point phonons with their ground state (40 atoms, 48 k-points, spin-polarised): 5.2 h on 16 vCPUs (AMD EPYC).", "r²SCAN single point with Berry-phase polarisation, 61 runs (40 atoms, 5×5×5 k-mesh, spin-polarised): 14 to 30 min each on 16 vCPUs (AMD EPYC), summing to 20 h.", "HSE06 single point (40 atoms, 16 k-points, spin-polarised): 2.5 min on 16 vCPUs (AMD EPYC).", "HSE06 DFPT permittivity and Born charges with their ground state (40 atoms, 16 k-points, spin-polarised): 61 min on 32 vCPUs (AMD EPYC).", "PBEsol+U single point, 3 runs (40 atoms, spin-polarised): from 23 s (16 k-points) to 46 s (90 k-points) on 16 vCPUs (AMD EPYC), summing to 1.7 min.", "PBEsol+U search for the lowest filling of the orbitals (40 atoms, 8 k-points, spin-polarised, light settings): 94 s on 4 vCPUs (AMD EPYC).", "PBEsol+U relaxation (40 atoms, 16 k-points, spin-polarised, 6 steps): 50 s on 16 vCPUs (AMD EPYC).", "PBEsol+U single point with band energies, 2 runs (40 atoms, 90 k-points, spin-polarised): 53 s (bands at 7 k-points) and 88 s (bands at 88 k-points) on 16 vCPUs (AMD EPYC).", "PBEsol+U DFPT Γ-point phonons, permittivity and Born charges with their ground state (40 atoms, 48 k-points, 4×4×4 k-mesh for the field's response in a reduced basis, spin-polarised): 5.5 h on 32 vCPUs (AMD EPYC).", "Together these used 608 vCPU-hours."]}}